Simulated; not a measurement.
{"material": "amorphous SiO₂/largely crystalline HfO₂ with an oxide layer of 50% Pa and 50% Ti, at 3.6×10¹⁴ cations/cm²", "family": "thinner and thicker dipole layers between amorphous silica and largely crystalline hafnia", "design": {"dopant": "Pa", "codopant": "Ti", "share": 50, "cations": 4}, "added_cations_1e14_per_cm2": {"Pa": 1.81, "Ti": 1.81}, "method": "Learned potentials made this structure. NEP89 quenched the two films, and PET-MAD relaxed them, and then, with every mass set to 25 u, melted the middle of the stack at 5000 K, held it at 3200 K for 4.5 ps, cooled it to 1400 K in 9 ps and then to 100 K, and relaxed it. r²SCAN at 500 eV (PAW, Γ point, dipole correction) then relaxed it for up to 12 steps, towards 0.12 eV/Å. Atoms tagged 0 stayed where the potentials put them, and those tagged 2 moved as one body. The undoped stacks' and crystalline oxides' values were calculated beforehand in the DFT code, with the same PAW files. A threshold shift is the vacuum step of a blank, which is the same stack with a layer of HfO₂, less this stack's. The blank's layer has as many cations as this one. What HSE06 adds to the blank is taken from a blank with eight. No cell was tested for whether bonds still join the silica to the hafnia.", "check_against_measurements": "At this dose the method failed its check. With La, Al and Y, mean shifts from the blank were 0.165 V off, where predicting no shift gives 0.166, though the three came out in the measured order. From the stack with no layer, which wasn't the check's zero, they were 0.05 V off. The measured values were interpolated or scaled from other doses, and the other elements and quantities are unchecked at this one. No measured shift was compared for Pa. Measured with Ti alone, in other stacks: about +0.25 V for 1 nm of its oxide (Maeng et al., Applied Physics Letters 96, 082905, 2010).", "limits": "There is no silicon channel, gate metal or fixed charge, and the layer was put at the interface by hand. The potentials have no explicit long-range electrostatics. PET-MAD's energies favour large dipoles more than r²SCAN's do, so it probably exaggerates differences between layers. The slab's free faces can set its gap. The melt's height is fixed by an assumed volume for each oxide, which the added thickness mostly repeats.", "note": "This is one small glass. Its step scatters from glass to glass by 0.6 to 1.2 V, depending on the layer, so only the mean of many is a prediction. A state's shares are as the DFT code divides it among the atoms, and another division would give other shares.", "zero_of_the_shifts": "The blank only adds HfO₂ to HfO₂, which should shift nothing, yet its vacuum step lies 0.21 ± 0.05 V from that of the stack with no layer, for an unknown cause. So the zero of these shifts is unsure by about that much, and those from the blank were mostly more negative than the measured ones. This layer's mean shift is negative from the blank and positive from the stack with no layer, so the calculation doesn't show which way it moves a threshold.", "threshold_shift_of_all_cells_V": {"mean": -0.113, "standard_error": 0.058, "cells": 128, "mean_from_the_stack_with_no_layer": 0.1}, "r2SCAN": {"vacuum_step_hafnia_less_silica_eV": -1.808, "slab_gap_eV": 2.374, "highest_filled_state_shares": {"O": 0.94, "Si": 0.03, "Hf": 0.0, "Ti": 0.01, "Pa": 0.01}, "lowest_empty_state_shares": {"O": 0.09, "Si": 0.0, "Hf": 0.01, "Ti": 0.0, "Pa": 0.9}, "threshold_shift_V": 0.42, "largest_force_left_eV_per_angstrom": 0.074, "dopants": {"Pa": {"effective_coordination_number": 4.61, "oxygen_bond_angstrom": 2.11, "share_of_its_oxygens_on_Si": 0.22, "share_of_its_oxygens_on_Hf": 0.67}, "Ti": {"effective_coordination_number": 4.35, "oxygen_bond_angstrom": 1.844, "share_of_its_oxygens_on_Si": 0.44, "share_of_its_oxygens_on_Hf": 0.44}}, "Si_O_Si_bridges": 43, "oxygens_on_one_Si": 10, "O_O_bonds": 0}, "structure_from_the_learned_potentials": {"cell_angstrom": [10.5, 10.5, 28.0], "elements": "O O Si O Si O O O O O Si Si O O O O O O O Si O O Si O O O O O Si O O O O Si O Si O Si O O Si O O O Si O O O Si O Si Si Si Si Si O O O O O O O O O Si Si Si Si O Si O Si O O O Hf O O O O O O O Hf Hf O O O O O Hf Hf O O O O O O Hf Hf O O Hf O Hf O O Hf Hf O Hf Hf O O Hf O Hf O O Hf O O O O O O Hf O Hf O O Hf O O O Hf O Hf Hf O O Hf Hf O O O Ti O Pa O O Ti O O O O Pa", "tags": "1110110010000111110001001100101010111010100110110100000000110000011111112122121211122221112122111121111112211221122212222121222211221112112221121111111111111", "positions_angstrom": [[0.202, 2.834, 12.163], [10.449, 3.93, 9.56], [2.208, 0.508, 9.501], [2.556, 7.418, 8.718], [0.025, 2.622, 10.579], [9.474, 9.611, 14.458], [2.048, 0.667, 7.891], [3.734, 3.728, 5.958], [1.613, 9.544, 9.879], [0.396, 8.59, 7.674], [4.088, 7.032, 8.368], [5.14, 9.681, 6.839], [4.251, 5.845, 7.281], [2.336, 0.693, 12.627], [3.797, 0.506, 10.019], [5.954, 4.857, 14.386], [0.205, 7.325, 9.941], [1.039, 5.596, 11.746], [7.866, 5.01, 7.569], [4.957, 4.532, 6.642], [5.914, 10.472, 8.041], [8.279, 10.442, 9.251], [1.022, 4.642, 8.532], [4.654, 8.32, 7.578], [7.542, 4.023, 12.513], [6.082, 9.349, 10.204], [7.579, 8.41, 7.869], [7.849, 2.363, 8.308], [8.074, 9.686, 15.218], [9.134, 9.117, 5.797], [7.489, 8.212, 15.576], [1.551, 3.405, 7.62], [7.109, 4.352, 9.937], [1.189, 8.236, 9.022], [5.218, 0.181, 12.252], [10.32, 6.591, 11.349], [4.266, 8.166, 12.08], [7.139, 3.821, 8.388], [3.689, 5.689, 11.752], [9.204, 5.132, 5.426], [2.4, 4.905, 11.158], [6.347, 9.361, 5.764], [3.873, 10.435, 6.166], [2.258, 5.045, 9.519], [5.309, 0.264, 10.614], [7.524, 7.031, 5.682], [6.291, 6.24, 11.735], [9.046, 1.973, 10.593], [2.306, 0.413, 6.308], [1.188, 1.61, 10.059], [7.704, 5.474, 6.02], [7.001, 9.549, 8.864], [0.225, 5.644, 5.813], [2.143, 3.384, 6.078], [7.676, 8.526, 6.244], [5.615, 3.677, 7.859], [6.231, 4.824, 5.614], [2.024, 1.841, 5.574], [4.888, 6.818, 9.726], [6.394, 1.451, 10.335], [0.423, 7.21, 5.357], [0.58, 5.734, 7.407], [1.295, 9.807, 5.642], [1.266, 4.502, 5.249], [0.193, 8.676, 6.082], [4.8, 6.812, 11.36], [7.439, 5.145, 11.325], [7.886, 1.462, 9.654], [8.875, 5.879, 11.182], [6.814, 3.581, 13.883], [2.585, 3.389, 11.602], [5.661, 0.733, 13.748], [9.159, 6.921, 20.917], [1.888, 8.768, 14.185], [7.409, 9.674, 22.69], [5.662, 8.385, 22.31], [3.894, 0.446, 19.123], [2.164, 4.401, 20.727], [3.893, 9.122, 17.527], [3.913, 1.991, 22.749], [7.718, 3.048, 15.112], [7.444, 0.135, 19.097], [5.721, 0.702, 17.144], [9.166, 3.143, 22.315], [0.411, 0.557, 21.216], [5.667, 4.393, 20.73], [0.415, 1.991, 22.744], [0.673, 3.149, 18.496], [0.878, 2.191, 14.699], [7.34, 3.102, 18.44], [9.16, 8.386, 22.309], [9.257, 9.832, 18.477], [3.906, 9.676, 22.684], [7.41, 7.234, 22.737], [0.374, 0.342, 19.137], [4.416, 0.109, 14.571], [5.33, 3.12, 16.697], [2.202, 5.728, 17.024], [7.411, 5.802, 21.21], [7.366, 1.978, 16.729], [6.0, 7.918, 18.104], [3.93, 3.101, 18.903], [5.596, 9.81, 18.587], [9.342, 2.333, 17.188], [2.076, 9.706, 18.479], [3.908, 7.236, 22.736], [3.911, 4.431, 22.682], [2.235, 4.396, 18.575], [0.821, 2.094, 16.59], [0.407, 9.677, 22.681], [3.91, 5.804, 21.21], [3.885, 7.123, 17.482], [7.357, 5.57, 19.036], [7.415, 1.989, 22.751], [3.912, 0.557, 21.222], [0.413, 4.432, 22.678], [3.333, 9.602, 13.201], [5.665, 9.644, 20.732], [2.162, 6.924, 20.912], [5.666, 3.14, 22.317], [2.164, 1.672, 20.928], [8.33, 10.494, 16.641], [5.661, 6.918, 20.92], [0.402, 9.101, 17.376], [2.159, 9.647, 20.726], [9.163, 4.396, 20.727], [2.164, 3.143, 22.313], [5.664, 1.668, 20.935], [3.946, 1.745, 17.412], [2.975, 3.619, 14.073], [9.162, 1.672, 20.931], [7.413, 0.555, 21.223], [0.396, 5.595, 19.069], [8.974, 7.836, 18.207], [2.109, 7.706, 18.45], [2.16, 8.388, 22.306], [5.508, 5.607, 17.059], [5.631, 4.251, 18.593], [0.41, 5.806, 21.205], [7.416, 4.43, 22.685], [9.155, 9.647, 20.73], [9.3, 3.992, 18.573], [0.429, 6.993, 17.45], [0.412, 7.236, 22.732], [5.762, 2.332, 13.632], [2.576, 3.221, 16.756], [1.758, 2.385, 13.002], [2.185, 0.699, 17.035], [3.999, 4.778, 15.233], [10.493, 7.052, 15.509], [10.21, 7.655, 12.55], [0.172, 8.251, 14.188], [3.97, 5.688, 19.08], [7.043, 0.166, 14.397], [3.952, 6.848, 15.491], [9.216, 5.327, 17.095], [7.49, 6.697, 17.116]]}, "structure_after_r2SCAN": {"cell_angstrom": [10.5, 10.5, 28.0], "elements": "O O Si O Si O O O O O Si Si O O O O O O O Si O O Si O O O O O Si O O O O Si O Si O Si O O Si O O O Si O O O Si O Si Si Si Si Si O O O O O O O O O Si Si Si Si O Si O Si O O O Hf O O O O O O O Hf Hf O O O O O Hf Hf O O O O O O Hf Hf O O Hf O Hf O O Hf Hf O Hf Hf O O Hf O Hf O O Hf O O O O O O Hf O Hf O O Hf O O O Hf O Hf Hf O O Hf Hf O O O Ti O Pa O O Ti O O O O Pa", "tags": "1110110010000111110001001100101010111010100110110100000000110000011111112122121211122221112122111121111112211221122212222121222211221112112221121111111111111", "positions_angstrom": [[0.226, 2.874, 12.167], [10.46, 3.93, 9.568], [2.202, 0.508, 9.494], [2.556, 7.418, 8.718], [0.033, 2.626, 10.589], [9.597, 9.842, 14.411], [2.048, 0.667, 7.891], [3.734, 3.728, 5.958], [1.613, 9.544, 9.885], [0.396, 8.59, 7.674], [4.088, 7.032, 8.368], [5.14, 9.681, 6.839], [4.251, 5.845, 7.281], [2.394, 0.799, 12.715], [3.787, 0.508, 10.01], [5.772, 4.908, 14.278], [0.214, 7.318, 9.944], [1.076, 5.631, 11.771], [7.866, 5.01, 7.569], [4.957, 4.532, 6.642], [5.914, 10.472, 8.041], [8.278, 10.444, 9.254], [1.022, 4.642, 8.532], [4.654, 8.32, 7.578], [7.489, 4.054, 12.508], [6.076, 9.36, 10.198], [7.579, 8.41, 7.869], [7.849, 2.363, 8.308], [8.178, 9.939, 15.139], [9.134, 9.117, 5.797], [7.585, 8.474, 15.536], [1.551, 3.405, 7.62], [7.108, 4.352, 9.934], [1.189, 8.236, 9.022], [5.216, 0.231, 12.208], [10.33, 6.588, 11.348], [4.311, 8.186, 12.063], [7.139, 3.821, 8.388], [3.717, 5.725, 11.733], [9.204, 5.132, 5.426], [2.425, 4.937, 11.148], [6.347, 9.361, 5.764], [3.873, 10.435, 6.166], [2.26, 5.054, 9.516], [5.31, 0.286, 10.572], [7.524, 7.031, 5.682], [6.336, 6.289, 11.702], [9.053, 1.98, 10.605], [2.306, 0.413, 6.308], [1.196, 1.61, 10.078], [7.704, 5.474, 6.02], [7.001, 9.549, 8.864], [0.225, 5.644, 5.813], [2.143, 3.384, 6.078], [7.676, 8.526, 6.244], [5.615, 3.677, 7.859], [6.231, 4.824, 5.614], [2.024, 1.841, 5.574], [4.91, 6.823, 9.71], [6.4, 1.468, 10.312], [0.423, 7.21, 5.357], [0.58, 5.734, 7.407], [1.295, 9.807, 5.642], [1.266, 4.502, 5.249], [0.193, 8.676, 6.082], [4.839, 6.836, 11.336], [7.448, 5.156, 11.304], [7.901, 1.466, 9.653], [8.911, 5.833, 11.178], [6.693, 3.647, 13.844], [2.628, 3.419, 11.59], [5.694, 0.765, 13.694], [9.187, 7.272, 20.874], [1.923, 8.779, 14.059], [7.437, 10.025, 22.648], [5.69, 8.736, 22.268], [3.932, 0.785, 19.088], [2.192, 4.752, 20.684], [3.926, 9.447, 17.518], [3.941, 2.342, 22.707], [7.636, 3.201, 15.084], [7.473, 0.507, 19.023], [5.713, 1.006, 17.086], [9.194, 3.493, 22.272], [0.439, 0.908, 21.174], [5.695, 4.744, 20.688], [0.443, 2.342, 22.701], [0.684, 3.494, 18.495], [0.89, 2.406, 14.732], [7.352, 3.44, 18.446], [9.188, 8.737, 22.266], [9.279, 10.161, 18.427], [3.934, 10.026, 22.642], [7.438, 7.584, 22.695], [0.394, 0.689, 19.079], [4.526, 0.037, 14.544], [5.341, 3.454, 16.734], [2.252, 6.043, 16.971], [7.439, 6.153, 21.168], [7.367, 2.257, 16.771], [6.034, 8.255, 18.038], [3.939, 3.45, 18.917], [5.624, 10.134, 18.545], [9.346, 2.626, 17.208], [2.108, 10.026, 18.451], [3.936, 7.586, 22.694], [3.939, 4.781, 22.64], [2.25, 4.728, 18.546], [0.833, 2.379, 16.609], [0.435, 10.027, 22.639], [3.938, 6.155, 21.168], [3.942, 7.456, 17.422], [7.364, 5.917, 18.998], [7.443, 2.34, 22.709], [3.94, 0.908, 21.18], [0.441, 4.783, 22.636], [3.397, 9.653, 13.153], [5.693, 9.995, 20.69], [2.19, 7.274, 20.87], [5.694, 3.49, 22.275], [2.192, 2.022, 20.886], [8.357, 10.781, 16.558], [5.689, 7.268, 20.878], [0.433, 9.418, 17.354], [2.187, 9.998, 20.684], [9.191, 4.747, 20.685], [2.192, 3.494, 22.27], [5.692, 2.019, 20.893], [3.962, 2.096, 17.423], [2.975, 3.805, 14.072], [9.19, 2.023, 20.888], [7.441, 0.905, 21.181], [0.438, 5.951, 19.033], [8.982, 8.166, 18.152], [2.156, 8.029, 18.387], [2.188, 8.738, 22.264], [5.557, 5.94, 17.001], [5.644, 4.597, 18.554], [0.438, 6.157, 21.162], [7.444, 4.781, 22.643], [9.183, 9.998, 20.688], [9.304, 4.306, 18.557], [0.46, 7.321, 17.418], [0.44, 7.587, 22.69], [5.687, 2.368, 13.621], [2.578, 3.544, 16.749], [1.797, 2.498, 13.028], [2.238, 1.012, 17.017], [3.895, 5.079, 15.189], [10.512, 7.285, 15.496], [10.157, 7.668, 12.533], [0.183, 8.394, 14.102], [4.001, 6.042, 19.034], [7.147, 0.278, 14.205], [3.982, 7.141, 15.431], [9.219, 5.632, 17.086], [7.517, 7.006, 17.081]]}, "run_times": ["melt and quench of 2 cells with the learned potential PET-MAD, 64 runs (157 atoms): 2,881 to 5,072 s each on 4 vCPUs (AMD EPYC, Intel Xeon).", "r²SCAN relaxation, 128 runs (157 atoms): 194 to 1,286 s each on 16 vCPUs (AMD EPYC, Intel Xeon).", "HSE06 single point, 4 runs (157 atoms): 409 to 692 s each on 16 vCPUs (AMD EPYC)."]}